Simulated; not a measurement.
{"formula": "K3MgIn3Cl8", "space_group": "R-3m", "property": "spin–orbit splittings at the band edges", "method": {"name": "r²SCAN with spin–orbit coupling", "program": "dft", "known_error": "In our tests on 11 semiconductors with no atom heavier than tellurium, r²SCAN's split-off energies were typically 5% under the measured ones (in Carrier and Wei, arXiv:cond-mat/0403409), while its gaps are usually too narrow, and its spin splittings have had only one test against measurement (Sakano et al., arXiv:1205.3005)."}, "notes": ["The bands, and so the gap, were made self-consistent with spin–orbit coupling, with no atom moved.", "The crystal has an inversion, which with time reversal keeps every level twofold, so no band's spins are split.", "Coordinates of k are in the reciprocal axes of the conventional cell.", "The remaining notes are on the crystal's structure and ground state.", "The gap of a halide in r²SCAN+rVV10 is typically 25 to 35% too narrow, by our tests."], "structure": {"cell": {"a": 8.681, "c": 21.872}, "sites": [["K", "9d", 0.5, 0, 0.5], ["Mg", "3b", 0, 0, 0.5], ["In", "9e", 0.5, 0, 0], ["Cl", "6c", 0, 0, 0.2464], ["Cl", "18h", 0.1383, 0.8617, 0.5671]], "relaxed_in": "r²SCAN+rVV10", "starting_structure": "a calculated one from the Alexandria database"}, "values": {"r²SCAN_gap_without_the_coupling_eV": 3.49, "r²SCAN_gap_with_the_coupling_eV": 3.46, "valence_top_at": "zone-boundary point k = (0, 0, 1.5)", "conduction_bottom_at": "Γ", "valence_spin_splitting_meV": 0, "valence_spin_splitting_coefficient_α_eV_Å": 0, "conduction_spin_splitting_meV": 0, "conduction_spin_splitting_coefficient_α_eV_Å": 0}, "ground_state": {"method": "r²SCAN+rVV10", "program": "dft", "energy_above_hull_meV_per_atom": 86, "magnetic_order": "none"}, "notes_on_the_results": {"notes": ["Without the coupling, the valence edge at the zone-boundary point k = (0, 0, 1.5) has three levels within 19 meV. With it, the second pair of levels there lies 6.3 meV lower than the first, and the third 24 meV lower. The closest fit to one threefold level has a split-off energy of 10 meV. That doesn't count as a value, since unrelated levels can fit so small an energy by chance.", "Without the coupling, the conduction edge isn't a threefold level that lies clear of the other bands, so it gets no split-off energy."]}, "run_times": {"this_property": ["r²SCAN single point, 2 runs (15 atoms): 12 s (3×3×3 k-mesh) and 19 s (108 k-points) on 4 vCPUs (Intel Xeon).", "r²SCAN single point with band energies, 2 runs (15 atoms, 3×3×3 k-mesh): 8 s (bands at 30 k-points) and 11 s (bands at 37 k-points) on 16 vCPUs (Intel Xeon).", "r²SCAN+SOC single point with band energies (15 atoms, 3×3×3 k-mesh, with a search for the band edges over many further k-points): 17 s on 16 vCPUs (Intel Xeon).", "Together these used 12 vCPU-minutes."]}}